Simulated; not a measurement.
{"formula": "HgIn4As4Se", "space_group": "R3m", "property": "point defect", "of": {"defect": "Hg on In's site", "site": ["In", "3a", 0, 0, 0.5965]}, "method": {"name": "r²SCAN+rVV10 supercell at one k-point, searched from several starting structures in PBEsol, corrected for its size, and set against HSE06's band edges", "program": "VASP 6.6.1, with our DFT code for the band edges and the permittivity, and pydefect 0.10.1 for the correction", "known_error": "This sort of defect wasn't checked systematically, but donors' levels deeper than 0.1 eV were 0.4 eV from measured ones on average, and anion vacancies' 0.6 eV; formation energies were 0.5 eV off for Schottky and Frenkel pairs, nearly all in halides, and a like calculation of neutral oxygen vacancies was 0.8 eV off; those tests had no host whose gap r²SCAN closes."}, "caution": "Some of these results are doubtful; see the notes after them.", "values": {"host_band_gap_eV": 0.3, "stable_charges": [0, -1], "transition_levels": [{"charges": "0/-1", "above_valence_band_eV": 0.03, "below_conduction_band_eV": 0.27, "kind": "shallow acceptor"}], "formation_energy_with_fermi_level_at_valence_band_top_eV": {"+1": 1.73, "0": 0.97, "-1": 1.0}, "formation_energy_with_fermi_level_in_mid_gap_eV": 0.85, "growth_for_these_energies": {"favours_the_defect": "most", "chemical_potentials_from_elements_at_0_K_eV": {"Hg": 0.0, "In": -0.72}, "in_equilibrium_with": ["the phases into which the crystal would decompose, in its place", "elemental As", "elemental Hg", "solid InAs from the Materials Project"]}}, "structure": {"cell": {"a": 4.304, "c": 52.931}, "sites": [["Hg", "3a", 0, 0, 0], ["In", "3a", 0, 0, 0.1972], ["In", "3a", 0, 0, 0.3978], ["In", "3a", 0, 0, 0.5965], ["In", "3a", 0, 0, 0.7975], ["As", "3a", 0, 0, 0.0483], ["As", "3a", 0, 0, 0.2471], ["As", "3a", 0, 0, 0.4477], ["As", "3a", 0, 0, 0.8474], ["Se", "3a", 0, 0, 0.6458]], "relaxed_in": "r²SCAN+rVV10", "starting_structure": "a calculated one, made by putting other elements into a structure from the Materials Project or the Crystallography Open Database and relaxing it with the learned potential PET-OMat"}, "ground_state": {"method": "r²SCAN+rVV10", "program": "our DFT code", "energy_above_hull_meV_per_atom": 10, "magnetic_order": "none"}, "notes_on_the_results": {"notes": ["Charges from +1 to −1 were calculated, in a supercell of 70 atoms whose images lie 11.4 Å apart. There, at one mean-value k-point, away from Γ, VASP relaxed twelve defect structures with PBEsol, and then, with r²SCAN+rVV10, the best at each charge that the defect held. A relaxation stops, often at its first step in the second functional, once it is predicted to gain under 4 meV more in the first or 8 meV in the second, and that gain is counted. One that runs out of steps may have up to 50 meV left. The size correction (after Kumagai and Oba) uses a static permittivity of 14.5 to 15.3 by axis, from our DFT code's perturbation theory with r²SCAN. That functional gives this crystal next to no gap, so the permittivity is a rough one, from a coarse k-mesh that avoids the points of high symmetry. Of three sites it is on the one that is lowest at a charge of −1, by 0.07 and 0.17 eV in PBEsol. Its other charges were started only there, and on another site its levels may differ. Of the four sites that In has, only three were calculated.", "Aligned by the mean electrostatic potential, HSE06's valence-band top lies 0.15 eV below r²SCAN+rVV10's, and its conduction-band bottom 0.14 eV above r²SCAN+rVV10's, whose gap is 0.01 eV with the supercell's settings. Since its bands meet or nearly do, r²SCAN+rVV10's edges needn't be the same states as HSE06's, so whatever rests on them is rough. Spin–orbit coupling is left out, and may narrow that gap by up to a few tenths of an eV. Unless it is said below, a deep level stays put while those edges move, so its depth changes by that edge's shift.", "The level (0/−1) is shallow: no deeper state of its hole was found by a search that began in PBEsol, and a hydrogen-like model with a calculated band mass of 0.51 free-electron masses binds it by roughly 0.031 eV. No positive state was found to be stable in the gap (though the crossing (+1/−1) lies only 0.36 eV inside the valence band).", "At a charge of −1, it has 3 As at 2.60 Å and 1 Se at 2.72 Å, where In had 1 Se at 2.60 Å and 3 As at 2.63 Å.", "At a charge of +1 it or the atoms near it can rearrange, but the best such structure that was found misses being stable by 0.76 eV where it comes nearest: it has 3 As at 2.56 to 2.63 Å and 1 Se at 2.82 Å, where In had 1 Se at 2.60 Å and 3 As at 2.63 Å, and 2 Se atoms have moved 0.9 to 1.0 Å off their sites, and two Se have formed a bond of 2.43 Å.", "These energies put the crystal 10 meV per atom above its competing phases of other formulas, which is within the functional's error, so it is taken as level with them, which narrows the chemical potentials' range or fixes them.", "With so narrow a gap in r²SCAN the bands are far from parabolic, so the band mass is rough, and so is a shallow level's depth. Only the nearest neighbours are listed, so longer bonds may be left out.", "The remaining notes are on the crystal's structure and ground state.", "The ground state's bands, in r²SCAN+rVV10, touch or overlap only slightly, and that functional can close a real gap."]}, "run_times": {"this_property": ["Our DFT code, r²SCAN single point, 2 runs (10 atoms): 14 s (49 k-points) and 35 s (361 k-points) on 4 vCPUs (AMD EPYC).", "Our DFT code, r²SCAN single point with band energies, 2 runs (10 atoms, 196 k-points): 16 s (bands at 88 k-points) and 42 s (bands at 280 k-points) on 16 vCPUs (AMD EPYC).", "Our DFT code, r²SCAN single point with band energies (10 atoms, 196 k-points, bands at 3 k-points): 23 s on 4 vCPUs (AMD EPYC).", "Our DFT code, HSE06 single point (10 atoms, 64 k-points): 71 s on 16 vCPUs (AMD EPYC).", "Our DFT code, HSE06 single point with band energies, 2 runs (10 atoms, 64 k-points, bands at 3 k-points): 86 s to 1.9 min each on 16 vCPUs (AMD EPYC).", "Our DFT code, r²SCAN single point with band energies (10 atoms, 100 k-points, bands at 4 k-points): 10 s on 4 vCPUs (AMD EPYC).", "Our DFT code, r²SCAN DFPT permittivity and Born charges with their ground state (10 atoms, 25 k-points): 10 min on 4 vCPUs (Intel Xeon Platinum 8488C).", "Our DFT code, r²SCAN DFPT Γ-point phonons with their ground state (10 atoms, 25 k-points): 34 min on 4 vCPUs (AMD EPYC).", "pydefect, finite-size charge corrections, 11 runs: 2 to 3 s each on 4 vCPUs (AMD EPYC), summing to 32 s.", "Its runs, timed or not, include those on the perfect crystal, and any on an element, but not those behind its hull of competing phases."]}}